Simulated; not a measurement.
{"formula": "Sc6RuTe2", "space_group": "P-62m", "property": "orbital make-up of the electronic states", "method": {"name": "r²SCAN, with Löwdin's projections of the states", "program": "our DFT code", "known_error": "In our tests on 61 crystals, our DFT code and VASP agreed within 0.05 eV on a centre and 1 point on a share nine times in ten, but another choice of orbitals often changes a share by 10 to 60% of itself, and typically moves a centre by 0.1 eV, or by 0.3 for an early metal's d and 0.7 for a metal's p."}, "notes": ["Our DFT code projects the states on free atoms' orbitals, made orthogonal by Löwdin's method, and our own script averages over energy, so counts and shares are approximate.", "A shell's centre is the mean energy of the middle 80% of its filled states, over all its element's atoms, and its marks are the means around their 10% and 90% points. Its count includes its share of the bonds, so a formally empty shell has one too.", "Energies are from the Fermi level, and states are counted down to −12 eV, or −17 for Sc 3d, Te 5s and Te 5p. A shell may have gaps between its marks, so its centre is a mean and needn't be a level. Weight in a distant band can pull a mark far out, and the centre too.", "Densities of states are of both spins, and are converged to about 5%, except beside narrow peaks and in dips. Those at the Fermi level are averaged over about 0.1 eV, so beside a steep edge they take in its tail.", "The rest of the states lies in shells that aren't named, such as most elements' outer s, or in no orbital, as between the atoms. Most metals' empty p shells aren't projected on, so their neighbours' counts and shares take in part of that weight.", "The d shell of Sc is wide enough to take in part of the neighbours' states, so its weight in the filled states and at the Fermi level can be too high.", "These states are calculated without spin–orbit coupling, which would split Te 5p."], "values": {"filled_shells": {"Sc 3d": {"electrons_per_atom": 1.9, "centre_eV": -1.63, "lower_mark_eV": -4.7, "upper_mark_eV": -0.1}, "Ru 4d": {"electrons_per_atom": 7.5, "centre_eV": -2.48, "lower_mark_eV": -2.9, "upper_mark_eV": -1.7}, "Te 5s": {"electrons_per_atom": 1.7, "centre_eV": -12.82, "lower_mark_eV": -13.2, "upper_mark_eV": -11.2}, "Te 5p": {"electrons_per_atom": 4.6, "centre_eV": -4.65, "lower_mark_eV": -5.8, "upper_mark_eV": -2.7}}, "states_at_the_fermi_level_per_eV_per_atom": 0.96, "mean_states_per_eV_per_atom_in_ranges_from_the_fermi_level": {"−1.5 to 0 eV": 0.7, "−0.3 to 0 eV": 0.97, "0 to 0.3 eV": 0.9, "0 to 1.5 eV": 0.98}, "shares_at_the_fermi_level_percent": {"Sc 3d": 79, "Ru 4d": 7, "Te 5p": 1, "the rest": 12}, "states_at_the_fermi_level_per_eV_per_atom_of_its_element": {"Sc 3d": 1.14, "Ru 4d": 0.63, "Te 5s": 0.008, "Te 5p": 0.064}}, "structure": {"cell": {"a": 7.734, "c": 3.837}, "sites": [["Sc", "3f", 0.3871, 0, 0], ["Sc", "3g", 0.7621, 0, 0.5], ["Ru", "1a", 0, 0, 0], ["Te", "2d", "1/3", "2/3", 0.5]], "relaxed_in": "r²SCAN", "starting_structure": "a calculated one from the Materials Cloud three-dimensional crystals database, as copied in the data set Massive Atomic Diversity"}, "ground_state": {"method": "r²SCAN", "program": "our DFT code", "energy_above_hull_meV_per_atom": 0, "magnetic_order": "none"}, "notes_on_the_results": {"notes": ["Within 1.5 eV of the Fermi level the density of states, per eV and atom and averaged over about 0.1 eV, is highest (1.26) at +1.25 eV. Within 1.5 eV of the Fermi level it is lowest (0.27) at the lower end of that range."]}, "run_times": {"this_property": ["Our DFT code, r²SCAN single point with density of states (9 atoms, 324 k-points, 1,700-point k-mesh for the density of states): 13 s on 16 vCPUs (AMD EPYC)."]}}